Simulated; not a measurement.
{"formula": "Sc4Mg2Zr", "space_group": "Cmmm", "property": "a calculation that gave no result", "of": {"calculation": "magnetocrystalline anisotropy", "settings": {"functional": "r2SCAN", "self-consistent": false}}, "method": {"name": "magnetocrystalline anisotropy, for the crystal as relaxed in r²SCAN", "program": "dft"}, "caution": "The crystal's structure or ground state is in some doubt; see the notes after the results.", "structure": {"cell": {"a": 3.248, "b": 32.882, "c": 3.215}, "sites": [["Sc", "4i", 0, 0.0688, 0], ["Sc", "4j", 0, 0.3598, 0.5], ["Mg", "4i", 0, 0.2098, 0], ["Zr", "2c", 0.5, 0, 0.5]], "relaxed_in": "r²SCAN", "starting_structure": "a calculated one from the Alexandria database"}, "ground_state": {"method": "r²SCAN", "program": "dft", "energy_above_hull_meV_per_atom": 103, "magnetic_order": "antiferromagnetic"}, "notes_on_the_results": {"notes": ["The anisotropy is not settled, since the spins' response to spin–orbit coupling could not be solved.", "The remaining notes are on the crystal's structure and ground state.", "DFT often gives a metal weak moments that the real one lacks, so this one's may not be real.", "Against the structure on which the magnetic orders were first compared, the lowest one's relaxation strains the crystal by up to 3.4%."]}, "run_times": {"this_calculation": ["r²SCAN single point with force-theorem magnetic anisotropy, stopped by an error (7 atoms, 252 k-points, spin-polarised): 80 s on 16 vCPUs (Intel Xeon)."]}}